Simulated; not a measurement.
{"formula": "Pd5As", "space_group": "C2/m", "property": "surface energy and work function", "of": {"face": "(0 0 1)", "terminations": ["2 Pd, with Pd at 1.24 Å beneath it as cut", "Pd, with As at 0.55 Å beneath it as cut"]}, "method": {"name": "r²SCAN on a slab", "program": "dft", "known_error": "In our r²SCAN tests, work functions were 0.2 eV too low on average and up to 0.7 (37 faces of 16 crystals), and five elements' mean surface energies within 21% of measurement; compounds' are untested."}, "notes": ["The surface stress is rough: in our test on one face of a metal, it went from 0.8 to 1.9 N/m with the mesh and the thickness.", "The cut breaks 32.5 Pd–Pd (2.76 to 2.88 Å) and 9.3 Pd–As (2.49 Å) bonds per nm², for the two new faces together.", "The slab's two sides differ, so its energy and stress are their means, and any pair of numbers is in the order of the terminations.", "The slab is bare and stoichiometric. A learned potential (PET-OMat) chose its cut and starting positions, from which r²SCAN relaxed it, with its middle held. A reconstruction may have been missed, and no other thickness was tried.", "The remaining notes are on the crystal's structure and ground state.", "A measured crystal that otherwise matches it is reported with a distortion to a lower symmetry, which the calculated one lacks."], "values": {"mean_surface_energy_J_per_m2": 1.41, "work_function_eV": [4.48, 4.56], "mean_tensile_surface_stress_averaged_over_directions_N_per_m": 0.6, "outer_atoms_move_out_from_slab_middle_A": [{"Pd": -0.17}, {"Pd": -0.14}]}, "structure": {"cell": {"a": 5.556, "b": 7.755, "c": 8.515, "beta": 98.83}, "sites": [["Pd", "4g", 0, 0.1832, 0], ["Pd", "4i", 0.2568, 0, 0.5065], ["Pd", "4i", 0.3572, 0, 0.8522], ["Pd", "8j", 0.0372, 0.239, 0.6743], ["As", "4i", 0.2274, 0, 0.2137]], "relaxed_in": "r²SCAN", "starting_structure": "a calculated one from the Materials Project", "slab": {"atoms": 24, "thickness_A": 16.8, "surface_cell": {"a": 4.77, "b": 4.77, "gamma": 108.8}}}, "ground_state": {"method": "r²SCAN", "program": "dft", "energy_above_hull_meV_per_atom": 0, "magnetic_order": "none"}, "notes_on_the_results": {"notes": ["Another cut of this face gives 1.47 J/m²."]}, "run_times": {"this_property": ["The learned potential PET-OMat, first guess at the structure, which DFT may not use (12 atoms): 10 s on 4 vCPUs (AMD EPYC).", "The learned potential PET-OMat, screening and relaxations of candidate slabs, 3 runs (at most 112 atoms): from 39 s (1 face) to 4.0 min (15 faces) on 16 vCPUs (AMD EPYC), summing to 6.2 min.", "r²SCAN relaxation in a fixed cell, 5 runs (cell with vacuum): from 39 s (24 atoms, 64 k-points, 4 steps) to 86 s (36 atoms, 32 k-points, 4 steps) on 16 vCPUs (AMD EPYC), summing to 5.7 min.", "r²SCAN single point, 9 runs: from 30 s (12 atoms, 1,152 k-points) to 1.8 min (36 atoms, 72 k-points, cell with vacuum) on 16 vCPUs (AMD EPYC), summing to 9.8 min.", "Together these used 5.8 vCPU-hours.", "These runs were for 5 cuts of its faces together."]}}